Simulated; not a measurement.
{"formula": "SrAu3Ge", "space_group": "I4mm", "property": "Mössbauer parameters", "of": {"nucleus": "197Au"}, "method": {"name": "r²SCAN", "program": "dft", "known_error": "Those of linear gold(I) were 11 to 38% too small, and those of square-planar gold(III) up to 1.9 mm/s off, most of all where the measured one is near zero."}, "notes": ["Spin–orbit coupling is left out, which can move the gradients at and beside Au. In our tests it moved some heavy elements' by next to nothing, and Bi's in Bi₂Se₃ by over half.", "The line was fitted to shifts from −1.47 to +2.45 mm/s, so one outside that range may be further off."], "caution": "The crystal's structure or ground state is in some doubt; see the notes after the results.", "structure": {"cell": {"a": 4.696, "c": 10.099}, "sites": [["Sr", "2a", 0, 0, 0], ["Au", "2a", 0, 0, 0.3989], ["Au", "4b", 0, 0.5, 0.2427], ["Ge", "2a", 0, 0, 0.6444]], "relaxed_in": "r²SCAN", "starting_structure": "a guess, made by putting other elements into another crystal's structure, and relaxing or resizing it with learned potentials"}, "values": {"sites": {"Au1": {"isomer_shift_mm_per_s": null, "quadrupole_splitting_mm_per_s": -1.49, "Vzz_1e21_V_per_m2": -14.1, "asymmetry": 0, "Vzz_axis": "along c (towards a neighbouring Ge)"}, "Au2": {"isomer_shift_mm_per_s": null, "quadrupole_splitting_mm_per_s": 1.78, "Vzz_1e21_V_per_m2": 15.3, "asymmetry": 0.79, "Vzz_axis": "along c"}}}, "ground_state": {"method": "r²SCAN", "program": "dft", "energy_above_hull_meV_per_atom": 19, "magnetic_order": "none"}, "notes_on_the_results": {"notes": ["The parameters are for atoms at rest. Velocities are for the γ ray of 77.3 keV. The splitting has the sign of eQVzz, for the ground level's tabulated quadrupole moment Q of +547 mb (Stone, IAEA, INDC(NDS)-0833, 2021). A site's number counts its element's sites in the structure's order.", "At Au1 the isomer shift comes out as +3.57 mm/s.", "At Au2 the isomer shift comes out as +2.98 mm/s.", "By Löwdin's projections in the DFT code, Au1's d orbitals hold 9.69 electrons, and dxy + dx²−y² − (dxz + dyz)/2 − dz² is +0.06, with z along the axis of Vzz; Au2's d orbitals hold 9.68 electrons, and dxy + dx²−y² − (dxz + dyz)/2 − dz² is −0.02, with z along the axis of Vzz. These counts move charge from anions to cations, so they compare only between sites with like neighbours, and to about 0.03 electron. A positive imbalance makes Vzz more positive, but uneven p orbitals, which aren't counted, often outweigh it.", "The isomer shift is against a source in Pt, from the density at the nucleus by a straight line that is fitted to the measured shifts of 12 sites. It misses those by nearly a fifth of their range, so the shift isn't given as a value.", "The remaining notes are on the crystal's structure and ground state.", "The crystal lies 19 meV per atom above another structure of this formula, a measured one (COD 4117645) in space group P4/nmm."]}, "run_times": {"this_property": ["r²SCAN single point with electric field gradients (5 atoms, 3,888 k-points): 94 s on 4 vCPUs (Intel Xeon).", "r²SCAN single point with electric field gradients on a coarser k-mesh as a check (5 atoms, 2,025 k-points): 58 s on 4 vCPUs (Intel Xeon).", "r²SCAN single point (5 atoms, 864 k-points): 23 s on 4 vCPUs (Intel Xeon).", "Together these used 12 vCPU-minutes."]}}